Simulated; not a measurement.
{"film": "amorphous In₂O₃", "defect": "one H in an oxygen vacancy", "method": "Plane-wave PAW DFT in VASP 6.6.1, with the potentials In_d, Ga_d_GW, Zn, O and H, at 450 eV, in a periodic amorphous cell of about 72 metal atoms, made self-consistent at the one k-point (¼, ¼, ¼). Each run begins with a rough one in PBEsol, which in a charged cell gives a BRMIX warning, as it starts from neutral atoms. Every run is a single point at a structure that r²SCAN relaxed in our DFT code, in a cell that a learned potential had quenched. A defect's structure is a minimum from a search about one site. It needn't be the lowest there, nor its charge the stable one. The cell has one defect for about 100 O, and a uniform background cancels any charge. Its O are matched to the perfect film's by the least movement, which also names any vacant site, and a distance from the defect is from the nearest of that site and its H. r²SCAN and LAK are meta-GGAs, and HSE06 is a screened hybrid. A quadrupole coupling, as NMR sees it, is C_Q = eQV_zz/h, where V_zz is the largest principal value in size of the electric field gradient at the nucleus, with the atoms at rest and no spin. η is that tensor's asymmetry, from 0 to 1, and near 1 the sign of C_Q means little. Q is 2.85783 for ²H, −25.58 for ¹⁷O, 772 for ¹¹⁵In, 107 for ⁷¹Ga and 122 for ⁶⁷Zn, in mb (Pyykkö, Mol. Phys. 116, 1328, 2018), the last good to 8%. The cores are frozen, so their polarisation is left out. The atoms described are any H, any hydroxyl's O, the nearest metal to any H on metal and, where electrons are trapped, the nearby metal or pair of metals whose spheres gain most s electrons in r²SCAN. Beside an H, those must also match the metals that hold the electrons in our DFT code. If that leaves no O or no metal, the most changed one is added, which is that within 4 Å whose 1s level the defect moves most, up or down. In, Ga and Zn count as bonded to O within 2.65, 2.35 and 2.5 Å, and to H within 2.45, 2.2 and 2.25, and H to O within 1.3.", "film's_making": "The film is modelled by 7 cubic, periodic and stoichiometric cells of 180 atoms, with no surface and no hydrogen of their own. A learned potential cooled each from a melt, at 30 K/ps from 1,900 to 700 K, at no pressure. Most compositions were cooled more slowly, but those like this one then tend to crystallise. 5 more of this film's cells were dropped for beginning to crystallise. r²SCAN relaxed the cells to zero pressure, though a cube keeps a shear stress of about 1 GPa, and aged them: it put a vacancy (neutral, and +2) or a proton at each O, or a hydride beside each metal atom, relaxed, undid that and relaxed again, and kept any form that was over 0.04 eV lower with no O–O or metal–metal bond. A wider search can still find lower ones. A sputtered or ALD film isn't made so, and its structure may differ.", "known_errors": "Against PySCF's r²SCAN with all electrons in 11 small molecules, the gradients at In, Ga and Zn were on average 10 to 12% too small with the usual potentials, and 2 to 4% with semicore ones, which free the next s and p shells. With either they were about 4% too small at O, and 3% too large at H. In four cells of amorphous InGaZnO₄, semicore potentials raised In's by 10%, Ga's by 9% and Zn's by 4%. No value here is corrected for that. In five defects' cells with the usual potentials, a cutoff of 600 eV or four k-points moved an element's in r²SCAN by under 1% on average. No larger cell was tried, and no second code has repeated a film.", "lab_check": "Against seven measured couplings of Zn, Ga and O in crystalline oxides and hydroxides, r²SCAN's median miss was 20%, which misses our bar of 15%, LAK's 20% and HSE06's 18%. r²SCAN's were 20 to 26% too small at three Ga, 43% at the one Zn, and up to 17% too large at three O. With semicore potentials, which we tried afterwards, its median miss was 18%. We found none at In or H, or in a film.", "series": "Quadrupole couplings: single H atoms in oxygen vacancies in amorphous In₂O₃", "cell": {"name": "cell 6, site 78", "atoms_with_no_defect": "In72 O108", "side_Å": 13.45, "film's_density_g/cm³": 6.77}, "charge": "+1", "hydrogen_is": "H on metal", "metals_about_the_vacant_site_in_the_perfect_film": "In4", "atoms_within_4_Å_of_the_defect_or_described_below,_by_their_numbers_in_this_cell,_xyz_in_Å": "the vacant site: 0.44 -0.02 0.16; H 179: 0.00 0.00 0.00; In 58: -0.88 -0.39 -1.61; In 64: -0.30 -0.28 1.89; In 41: 2.30 -1.04 -0.59; O 170: 1.68 -1.16 1.71; O 119: 0.98 1.47 2.20; In 33: 1.55 2.40 0.22; O 85: 1.15 -0.51 -2.40; O 160: 3.02 0.88 0.19; O 122: 0.43 2.38 -1.50; O 128: -2.46 0.43 1.42; O 115: -1.97 -2.05 -0.77; O 96: -2.40 1.01 -1.59; O 167: 1.18 -2.92 -0.53; O 163: -1.44 -2.14 1.82; In 59: 2.92 0.49 2.38; In 10: -0.71 -3.51 0.30; In 7: -2.84 2.20 0.31; In 71: -3.32 -1.69 0.96; O 150: -1.45 3.21 1.66; O 112: -1.46 -1.37 -3.43", "nuclei": [{"nucleus": "²H of atom 179", "is": "an H on metal", "neighbours_(and_how_many_O_each_metal_has)": "In at 1.88 Å (4 O), In at 1.93 Å (5 O); nearest O at 2.67 and 2.71 Å", "C_Q_MHz": {"r²SCAN": 0.055, "LAK": 0.057, "HSE06": 0.057}, "η": {"r²SCAN": 0.28, "LAK": 0.28, "HSE06": 0.27}}, {"nucleus": "¹⁷O of atom 119", "is": "the most changed O within 4 Å", "neighbours_(and_how_many_O_each_metal_has)": "In at 2.08 Å (5 O), In at 2.18 Å (5 O), In at 2.19 Å (5 O), In at 2.27 Å (5 O)", "from_the_defect_Å": 2.58, "in_the_perfect_film": "In at 2.06 Å (5 O), In at 2.15 Å (5 O), In at 2.20 Å (5 O), In at 2.33 Å (6 O)", "moved_from_there_Å": 0.26, "in_the_perfect_film_in_r²SCAN": {"C_Q_MHz": -2.43, "η": 0.47}, "C_Q_MHz": {"r²SCAN": -1.34, "LAK": -1.24, "HSE06": -1.44}, "η": {"r²SCAN": 0.44, "LAK": 0.41, "HSE06": 0.47}}, {"nucleus": "¹¹⁵In of atom 58", "is": "the nearest metal to an H on metal", "neighbours": "O at 2.06, 2.14, 2.16 and 2.18 Å; H at 1.88 Å; nearest metal In at 3.21 Å", "from_the_defect_Å": 1.88, "in_the_perfect_film": "O at 2.06, 2.12, 2.19, 2.20 and 2.20 Å; nearest metal In at 3.24 Å", "moved_from_there_Å": 0.14, "in_the_perfect_film_in_r²SCAN": {"C_Q_MHz": 191, "η": 0.71}, "C_Q_MHz": {"r²SCAN": 176, "LAK": 175, "HSE06": 182}, "η": {"r²SCAN": 0.12, "LAK": 0.12, "HSE06": 0.14}}], "other_atoms_within_4_Å": {"columns": "the atom (and its neighbours), its distance from the defect in Å, C_Q in MHz in the perfect film in r²SCAN, the same here in r²SCAN, LAK and HSE06, and η here in r²SCAN", "rows": ["In 64 (5 O and 1 H, was 5 O) 1.90 -177 -171 -168 -179 0.59", "In 41 (6 O) 2.25 169 199 198 208 0.43", "O 170 (In4) 2.30 2.38 2.09 1.91 2.21 0.36", "In 33 (5 O, was 6 O) 2.66 211 160 158 168 0.31", "O 85 (In4) 2.70 3.47 4.06 3.77 4.32 0.18", "O 160 (In4) 2.73 1.28 -1.27 -1.14 -1.38 0.87", "O 122 (In3) 2.85 4.12 4.48 4.12 4.77 0.91", "O 128 (In4) 2.87 -1.54 -1.87 -1.73 -2.00 0.90", "O 115 (In4) 2.94 1.13 -1.14 -1.12 -1.15 0.81", "O 96 (In4) 3.04 -1.64 -2.01 -1.85 -2.16 0.84", "O 167 (In4) 3.08 3.41 2.83 2.60 3.03 0.10", "O 163 (In4) 3.16 2.21 2.40 2.36 2.42 0.59", "In 59 (5 O) 3.37 257 327 325 345 0.29", "In 10 (6 O) 3.59 125 128 127 136 0.92", "In 7 (6 O) 3.60 328 301 299 316 0.43", "In 71 (6 O) 3.85 155 180 178 189 0.72", "O 150 (In4) 3.89 -2.75 -2.64 -2.52 -2.77 0.47", "O 112 (In4) 3.97 -0.97 -1.04 -0.92 -1.19 0.72"]}, "run_times": ["r²SCAN ground state, with core levels and field gradients, in VASP, 2 runs (180 atoms): 550 to 648 s each on 16 vCPUs (AMD EPYC).", "LAK ground state, with core levels and field gradients, in VASP (180 atoms): 521 s on 16 vCPUs (Intel Xeon).", "HSE06 ground state, with core levels and field gradients, in VASP (180 atoms): 3,277 s on 16 vCPUs (AMD EPYC)."]}